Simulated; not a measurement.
{"formula": "LaOF", "space_group": "R-3m", "property": "point defect", "of": {"defect": "N on O's site"}, "method": {"name": "HSE06 supercell at one k-point, with the atoms held where r²SCAN left them after a search in PBEsol, and corrected for its size", "program": "VASP 6.6.1, with our DFT code for the band gap and the permittivities, and pydefect 0.10.1 for the correction"}, "notes": ["Charges from +3 to −1 were calculated, in a supercell of 66 atoms whose images lie 10.7 Å apart. There, at one mean-value k-point, away from Γ, VASP relaxed 21 defect structures with PBEsol, and then, with r²SCAN, the best at each charge that the defect held. A relaxation stops, often at its first step in the second functional, once it is predicted to gain under 4 meV more in the first or 8 meV in the second, and that gain is counted. One that runs out of steps may have up to 50 meV left. The size correction (after Kumagai and Oba) uses a static permittivity of 12.7 to 14.7 by axis.", "The remaining notes are on the crystal's structure and ground state.", "The gap in r²SCAN is typically 20 to 30% too narrow, by our tests."], "caution": "Some of these results are doubtful; see the notes after them.", "structure": {"cell": {"a": 4.049, "c": 20.224}, "sites": [["La", "6c", 0, 0, 0.2419], ["O", "6c", 0, 0, 0.1228], ["F", "6c", 0, 0, 0.3706]], "relaxed_in": "r²SCAN", "starting_structure": "a calculated one from the Materials Project"}, "values": {"host_band_gap_eV": 5.85, "stable_charges": null, "transition_levels": [{"charges": "+3/+2", "above_valence_band_eV": 1.21, "below_conduction_band_eV": 4.64}, {"charges": "+2/0", "above_valence_band_eV": null, "below_conduction_band_eV": null}, {"charges": "0/-1", "above_valence_band_eV": 2.17, "below_conduction_band_eV": 3.68}]}, "ground_state": {"method": "r²SCAN", "program": "our DFT code", "energy_above_hull_meV_per_atom": 0, "magnetic_order": "none"}, "notes_on_the_results": {"notes": ["VASP then ran HSE06 on five of the defect's structures and on the perfect cell, with the atoms held. Those are the states that were stable in r²SCAN or might become so, and the hybrid hasn't tested any other charge. The valence-band top is the perfect cell's highest level, moved by r²SCAN's step from its k-point to the true top, and the gap of 5.9 eV is HSE06's by our DFT code.", "The study in r²SCAN has these doubts. The closed shell at a charge of +1 came out unstable beside a stable open one, from whose structure it wasn't started. So a lower form or spin of it may have been missed, and its energy and levels aren't settled. The hybrid ran only on its structures, so a level beside a charge of +1 isn't settled here either.", "As the Fermi level rises through the gap, the defect's charge seems to go from +3 to +2, then 0, then −1. (+3/+2) lies 1.21 eV above the valence-band top and 4.64 eV below the conduction-band bottom. (+2/0) isn't settled, and came out 2.04 eV above the valence-band top and 3.81 eV below the conduction-band bottom. It takes more than one electron at once (negative U), and there the charge +1 lies 0.17 eV higher. (0/−1) lies 2.17 eV above the valence-band top and 3.68 eV below the conduction-band bottom.", "Counting from the valence-band top, the study from r²SCAN's energies, in the same gap, has (+3/+2) at 1.17 eV; (+2/0) at 1.89 eV; (0/−1) at 2.14 eV. Not all of that study's levels are settled.", "At a charge of −1, it has 4 La at 2.36 Å, 3 O at 2.99 Å and 3 F at 2.98 Å, where O had 4 La at 2.42 Å, 3 F at 2.91 Å and 3 O at 2.93 Å. At a charge of 0, with one unpaired electron and 80% of the atoms' spin on one N, it has 4 La at 2.40 to 2.48 Å, 3 O at 2.87 to 2.96 Å and 3 F at 2.89 to 2.95 Å, where O had 4 La at 2.42 Å, 3 F at 2.91 Å and 3 O at 2.93 Å. At a charge of +2, with one unpaired electron and 90% of the atoms' spin on one N and one O, it has 3 O at 1.40 to 3.01 Å, 2 La at 2.47 Å and 2 F at 2.96 Å, where O had 4 La at 2.42 Å, 3 F at 2.91 Å and 3 O at 2.93 Å (of which 2 La are now 2.78 to 2.85 Å away and 1 F is now 3.23 Å away), and lies 0.6 Å off the site, and one O atom has moved 1.0 Å towards the defect's site. At a charge of +3, with two unpaired electrons and 91% of the atoms' spin on one N and one O, it has 3 O at 1.28 to 2.94 Å and 3 F at 2.84 to 3.04 Å, where O had 4 La at 2.42 Å, 3 F at 2.91 Å and 3 O at 2.93 Å (of which 4 La are now 2.68 to 2.78 Å away), and lies 0.3 Å off the site, and one O atom has moved 1.3 Å towards the defect's site.", "At a charge of +3, HSE06 leaves a force of 1.4 eV/Å, net of any in the perfect cell, on an atom, so that state might gain up to some tenths of an eV by relaxing.", "Much of the conduction-band bottom lies on La, whose 4f levels r²SCAN misplaces, so the defect's levels are less sure than usual.", "No charge more positive than +3 was calculated, though it may reach one, so a level may be missing. Each charge's spin was chosen at a k-point that splits degenerate levels, and in PBEsol unless another came close there, so a higher one may be the true one. Only the nearest neighbours are listed, so longer bonds may be left out.", "HSE06 often makes so wide a gap too narrow, by a few tenths of an eV or, in the widest, by over 2 eV, so levels may lie further from one edge or both than is given, and one just inside the true gap may be missed."], "on_the_method": {"known_error": "Only two deep acceptors' levels were checked, which were 0.06 and 0.13 eV deeper than measured."}}, "run_times": {"this_property": ["Our DFT code, r²SCAN single point (6 atoms, 108 k-points): 5 s on 4 vCPUs (AMD EPYC).", "Our DFT code, HSE06 single point with band energies (6 atoms, 64 k-points, bands at 1 k-point): 16 s on 16 vCPUs (AMD EPYC).", "Our DFT code, r²SCAN single point with band energies (6 atoms, 196 k-points, bands at 4 k-points): 5 s on 4 vCPUs (AMD EPYC).", "Our DFT code, r²SCAN DFPT Γ-point phonons, permittivity and Born charges with their ground state (6 atoms, 108 k-points, further k-points of its own for the field's response): 23 s on 4 vCPUs (AMD EPYC).", "pydefect, finite-size charge corrections, 26 runs: 2 to 3 s each on 4 vCPUs, summing to 54 s.", "Its runs, timed or not, include those on the perfect crystal, and the semilocal search for the defect's structures."]}}